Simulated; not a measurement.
{"formula": "MnGa2S4", "space_group": "I-42m", "property": "band gap and magnetic moments under pressure", "method": {"name": "r²SCAN, from cells of slightly less and more volume with the shape and atoms relaxed, at 0 K", "program": "dft", "known_error": "In our tests of r²SCAN on nine mostly stiff crystals without moments, the gap's dE/d ln V was on average 1.0 eV from the measured one and its dE/dP 7 meV per GPa, though a soft crystal's error per GPa can be many times that, and those tests say nothing of a magnet's slopes."}, "notes": ["The remaining notes are on the crystal's structure and ground state.", "r²SCAN can choose the wrong magnetic order, or give one to a crystal that really has none."], "caution": "The crystal's structure or ground state is in some doubt; see the notes after the results.", "values": {"gap_slope_with_pressure_meV_per_GPa": 22.4, "gap_slope_with_log_volume_eV": -1.04, "least_direct_gap_slope_with_log_volume_eV": -1.04, "log_moment_slope_with_log_volume": 0.03, "hydrostatic_bulk_modulus_GPa": 46.3}, "structure": {"cell": {"a": 5.189, "c": 11.246}, "sites": [["Mn", "2a", 0, 0, 0], ["Ga", "4d", 0, 0.5, 0.25], ["S", "8i", 0.2371, 0.2371, 0.3722]], "relaxed_in": "r²SCAN", "starting_structure": "a calculated one from the Alexandria database"}, "ground_state": {"method": "r²SCAN", "program": "dft", "energy_above_hull_meV_per_atom": 11, "band_gap_eV": 1.78, "magnetic_order": "antiferromagnetic"}, "notes_on_the_results": {"notes": ["With 2% less and more volume (steps of 0.02 in ln V), and the shape and atoms relaxed, in the same magnetic order, the pressure changes by +0.96 and −0.89 GPa, which is a bulk modulus of 46.3 GPa. Each 1% of volume changes a by 0.25% and c by 0.49%.", "The r²SCAN gap changes by +19 meV when squeezed and by −22 meV when stretched, so dE/d ln V is −1.04 eV and dE/dP is 22.4 meV per GPa.", "The gap stays direct, so the least direct gap has nearly the same slope.", "The integral of the spin density's size, which is 0.71 μB per atom, changes by −0.06% when squeezed and by +0.06% when stretched, so d ln m/d ln V is 0.03.", "The remaining notes are on the crystal's structure and ground state.", "The crystal lies 11 meV per atom above another structure of this formula, one from the Materials Project in space group I-4.", "Without a U, the gap in r²SCAN of a compound with moments on an open d shell can be several times too narrow."]}, "run_times": {"this_property": ["r²SCAN relaxation in a fixed cell, 6 runs (14 atoms, 128 k-points, spin-polarised): from 13 s (1 step) to 26 s (4 steps) on 16 vCPUs (AMD EPYC), summing to 1.9 min.", "r²SCAN single point with band energies, 3 runs (14 atoms, 128 k-points, bands at 36 k-points, spin-polarised): 14 to 16 s each on 16 vCPUs (AMD EPYC), summing to 45 s.", "Together these used 43 vCPU-minutes."]}}